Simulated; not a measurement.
{"property": "XPS core-level shifts at a defect", "host": "monoclinic ZrO₂", "formula": "ZrO2", "space_group": "P2_1/c", "defect": "Si on a site of Zr next to an interstitial O", "symbol": "Si_Zr–O_i(0)", "charge": 0, "series": ["Core-level shifts of Si in monoclinic ZrO₂", "Core-level shifts of the host's atoms around a guest on a site of Zr next to an interstitial O in monoclinic ZrO₂"], "method": "Every value is calculated by DFT, and not measured, in the plane-wave PAW program VASP 6.6.1. The cell has 144 sites, on a lattice from r²SCAN in our DFT code, with one mean-value k-point, a cutoff of 410 eV and the PAW files O, Si_GW and Zr_sv. The start is the lowest state of this charge in an earlier search of many sites, shapes and spins, in r²SCAN and HSE06. Its relaxation is in the meta-GGA r²SCAN, as a closed shell. That state's bonds, charges and core levels are used to choose at most three atoms, within 5.5 Å of the defect. On that structure, r²SCAN, the screened hybrid HSE06 and the GGA PBEsol give each one's binding energy as the difference of two total energies (ΔSCF), without and with a whole core hole. Its electron leaves the cell, the valence electrons relax, and the atoms and the other core electrons are held. The hole has no spin, and there is no spin–orbit coupling. Such an energy holds a constant of the PAW file, so only its shift is given, from a reference in the same supercell. Our own code aligns each cell with the perfect one by its far atoms' core levels, and takes out the potential of a charged defect's images, as Kumagai and Oba's point charges (Phys. Rev. B 89, 195205) in the crystal's calculated static permittivity. Bader charges are from critic2, with the smooth valence density summed in the whole density's basins, so they can differ from all-electron ones. The warm-ups start from neutral atoms' density, which in a charged cell draws a harmless warning from VASP's mixer (BRMIX).", "definitions": "A positive shift is to a higher binding energy. It's that between two peaks of one sample, with one Fermi level, in the limit of few defects. A defect that moves the Fermi level also moves all the peaks together, which isn't counted. A charged defect's own potential is counted, with no screening by free carriers or by a nearby defect of the other sign. The initial-state part is from the Kohn–Sham core level in the ground state, and the screening part is the rest, which is negative where the electrons screen the hole better than at the reference. The final state is the one that an SCF with a closed shell reached, and there are no satellites, widths or intensities. Few atoms lie beside a dilute defect, so a shift doesn't show that its peak could be seen. A small v is a vacancy.", "lab_check": "This method missed its lab check, whose mark was a mean miss of 25%. On 36 shifts of a host's atom with one or two known bonds changed, r²SCAN's mean miss was 0.63 eV, or 56% of the measured shifts' mean size (59% in HSE06 and 52% in PBEsol). Of the 34 that were measured at 0.3 eV or more, it gave 33 the right sign and 1 almost no shift, but it gave the smaller shift of Si–H in silicon the wrong sign. All are lines of O, C, Si, Ge or As, so no metal's line was checked, and none was measured at a lone defect in a bulk crystal. They are of the same bond at a surface, at an interface or in a film, where its strain, screening and charge differ. Our shift was too large in 13 of the 14 where our defect was charged (mostly O–H), and too small in 15 of the 22 where it was neutral. On 6 shifts between two forms of a guest, mostly in heavily doped or implanted samples, r²SCAN's mean miss was 2.55 eV (89%), with every sign right. Most of that miss is from two shifts in SiO₂ between forms of opposite charge, which it made about 2.5 times too large.", "known_error": "In our tests in r²SCAN, a cell about twice as large moved 35 shifts at 16 charged defects by a mean 0.02 eV (1.5% of their mean size) and at most 0.08, and 12 shifts at 6 neutral ones by a mean 0.04 eV (6%) and at most 0.15, at a deep defect in silicon. A cutoff of 600 eV with harder PAW files for the light elements moved 20 shifts by a mean 0.01 eV (0.7%). Like atoms' core levels in the perfect cells differ by up to 0.04 eV, and mostly by under 0.01, so a shift of under 0.1 eV means little. Searching 61 defects again, with three times the random moves, found a lower state at 7 of their 183 stable charges (4%).", "notes": ["In our tests on a few gas molecules, the frozen core of this PAW file for Si made Si 2p shifts about 10% larger than all-electron ΔSCF's in PySCF with bonds to F or Cl, and about 20% with bonds to O."], "lines": [{"line": "Si 2p", "atom": "Si2", "which": "the defect's own Si", "neighbours_in_r²SCAN": "5 O at 1.66 to 1.80 Å", "Bader_charge_in_r²SCAN_e": 3.18, "against": "the line of Si_Zr(0) in the same crystal", "shift_eV": {"r²SCAN": 0.05, "HSE06": 0.03, "PBEsol": 0.03}, "agreement_between_methods": "The three methods agree that it's within 0.1 eV of zero. They span 0.02 eV.", "parts_in_r²SCAN_eV": {"initial_state": 0.22, "screening": -0.17}, "alignment_and_images_included_in_r²SCAN_eV": 0.03, "reference_sites_in_r²SCAN": [{"neighbours": "4 O at 1.64 to 1.71 Å", "Bader_charge_e": 3.15}]}, {"line": "O 1s", "atom": "O1", "which": "part of the defect itself, on no site of O's own or sharing one", "neighbours_in_r²SCAN": "1 O at 1.46 Å, 1 Si at 1.75 Å and 1 Zr at 2.44 Å", "Bader_charge_in_r²SCAN_e": -0.83, "against": "the mean line of O's sites in the perfect crystal", "shift_eV": {"r²SCAN": 2.15, "HSE06": 2.17, "PBEsol": 2.06}, "agreement_between_methods": "The three methods agree on the sign. They span 0.11 eV, or 5% of their mean size.", "parts_in_r²SCAN_eV": {"initial_state": 1.79, "screening": 0.36}, "alignment_and_images_included_in_r²SCAN_eV": -0.03, "reference_sites_in_r²SCAN": [{"share": 0.5, "neighbours": "4 Zr at 2.15 to 2.27 Å", "Bader_charge_e": -1.36, "shift_from_the_mean_eV": 0.22}, {"share": 0.5, "neighbours": "3 Zr at 2.05 to 2.16 Å", "Bader_charge_e": -1.3, "shift_from_the_mean_eV": -0.22}]}, {"line": "Zr 3d", "atom": "Zr8", "which": "the Zr whose bonds the defect changes most, or one of several such, which is on or near a site of its own, 2.4 Å from the nearest part of the defect", "neighbours_in_r²SCAN": "8 O at 2.07 to 2.44 Å", "Bader_charge_in_r²SCAN_e": 2.66, "against": "the line of Zr in the perfect crystal", "shift_eV": {"r²SCAN": -0.02, "HSE06": 0.0, "PBEsol": -0.04}, "agreement_between_methods": "The three methods agree that it's within 0.1 eV of zero. They span 0.04 eV.", "parts_in_r²SCAN_eV": {"initial_state": 0.04, "screening": -0.06}, "alignment_and_images_included_in_r²SCAN_eV": -0.03, "reference_sites_in_r²SCAN": [{"neighbours": "7 O at 2.05 to 2.27 Å", "Bader_charge_e": 2.66}]}], "structure_in_r²SCAN": {"shape": "One O lies between the sites, with 1 O at 1.46 Å, 1 Si at 1.75 Å and 1 Zr at 2.44 Å. One Si lies 0.69 Å from a 7-fold site of Zr, with 5 O at 1.66 to 1.80 Å. Those two atoms are 1.75 Å apart.", "largest_force_eV_per_Å": 0.02, "triplet_above_the_closed_shell_at_this_structure_and_k_point_eV": 4.04, "nearest_and_most_shifted_atoms": {"columns": "atom, x, y and z (Å from the defect's middle), Bader charge (e), and initial-state shift (eV; O 1s, Si 2p and Zr 3d) from its own site in the perfect crystal, or for one of the defect's own atoms from its reference", "rows": ["O1 -0.364 0.575 0.553 -0.83 +1.79", "Si2 0.365 -0.575 -0.553 +3.18 +0.22", "O3 -0.351 1.973 0.135 -0.68 +2.07", "O4 -1.034 -1.443 -0.748 -1.46 +0.29", "O5 1.537 -1.472 -1.491 -1.49 +0.44", "O6 -0.076 0.441 -1.956 -1.43 +0.23", "O7 1.134 -1.339 0.884 -1.47 +0.13", "Zr8 0.163 2.185 2.314 +2.66 +0.04", "O9 1.893 1.289 1.549 -1.29 -0.67", "O10 -1.120 0.776 3.130 -1.29 -0.12", "O11 2.270 1.184 -1.318 -1.32 -0.56", "Zr12 -2.413 2.683 0.119 +2.65 +0.13", "Zr13 -1.940 -0.451 -2.513 +2.66 +0.22", "O14 -1.585 -1.881 1.996 -1.30 +0.02", "O15 -2.967 1.124 -1.241 -1.36 +0.11", "Zr16 2.795 -2.561 0.115 +2.66 -0.02", "Zr17 2.753 2.592 0.136 +2.67 -0.30"]}, "references": {"Si_Zr(0)": "One Si lies 0.75 Å from a 7-fold site of Zr, with 4 O at 1.64 to 1.71 Å."}, "primitive_cell_Å": ["5.1534 0.0000 -0.0098", "0.0000 5.2249 0.0000", "-0.8617 0.0000 5.2606"], "supercell_matrix": [[-1, -2, -1], [1, -2, 1], [-2, 1, 1]], "nearest_image_Å": 12.5}, "run_times": ["r²SCAN relaxation in VASP, with core levels and a triplet's single point, 2 runs (144 to 145 atoms): 1,178 to 1,222 s each on 16 vCPUs (Intel Xeon).", "r²SCAN relaxation of the perfect cell in VASP, with core levels and Bader charges (144 atoms): 405 s on 16 vCPUs (AMD EPYC).", "r²SCAN single point in VASP, and its Bader charges in critic2, 3 runs (144 to 145 atoms): 229 to 312 s each on 16 vCPUs (AMD EPYC, Intel Xeon).", "r²SCAN single points without a core hole and with each, in VASP, from a semilocal warm-up, 4 runs (144 to 145 atoms): 296 to 743 s each on 16 vCPUs (AMD EPYC, Intel Xeon).", "HSE06 single point without a core hole, in VASP, from a semilocal warm-up, 3 runs (144 to 145 atoms): 1,082 to 1,351 s each on 16 vCPUs (AMD EPYC, Intel Xeon).", "HSE06 single point with a core hole, in VASP, from a semilocal warm-up, 7 runs (144 to 145 atoms): 1,009 to 1,320 s each on 16 vCPUs (AMD EPYC, Intel Xeon).", "PBEsol single points without a core hole and with each, in VASP, from a semilocal warm-up, 4 runs (144 to 145 atoms): 230 to 523 s each on 16 vCPUs (AMD EPYC, Intel Xeon).", "PBEsol single point without a core hole, in VASP, from a semilocal warm-up (144 atoms): 140 s on 16 vCPUs (AMD EPYC)."]}